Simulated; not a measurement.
{"formula": "Y3Pd", "space_group": "Pnma", "property": "orbital make-up of the electronic states", "method": {"name": "r²SCAN, with Löwdin's projections of the states", "program": "our DFT code", "known_error": "In our tests on 61 crystals, our DFT code and VASP agreed within 0.05 eV on a centre and 1 point on a share nine times in ten, but another choice of orbitals often changes a share by 10 to 60% of itself, and typically moves a centre by 0.1 eV, or by 0.3 for an early metal's d and 0.7 for a metal's p."}, "notes": ["Our DFT code projects the states on free atoms' orbitals, made orthogonal by Löwdin's method, and our own script averages over energy, so counts and shares are approximate.", "A shell's centre is the mean energy of the middle 80% of its filled states, over all its element's atoms, and its marks are the means around their 10% and 90% points. Its count includes its share of the bonds, so a formally empty shell has one too.", "Energies are from the Fermi level, and states are counted down to −12 eV, or −17 for Y 4d. A shell may have gaps between its marks, so its centre is a mean and needn't be a level. Weight in a distant band can pull a mark far out, and the centre too.", "Densities of states are of both spins, and are converged to about 5%, except beside narrow peaks and in dips. Those at the Fermi level are averaged over about 0.1 eV, so beside a steep edge they take in its tail.", "The rest of the states lies in shells that aren't named, such as most elements' outer s, or in no orbital, as between the atoms. Most metals' empty p shells aren't projected on, so their neighbours' counts and shares take in part of that weight.", "The d shell of Y is wide enough to take in part of the neighbours' states, so its weight in the filled states and at the Fermi level can be too high."], "caution": "The crystal's structure or ground state is in some doubt; see the notes after the results.", "values": {"filled_shells": {"Y 4d": {"electrons_per_atom": 2.0, "centre_eV": -1.32, "lower_mark_eV": -3.7, "upper_mark_eV": -0.2}, "Pd 4d": {"electrons_per_atom": 9.2, "centre_eV": -3.69, "lower_mark_eV": -4.0, "upper_mark_eV": -3.3}}, "states_at_the_fermi_level_per_eV_per_atom": 0.92, "mean_states_per_eV_per_atom_in_ranges_from_the_fermi_level": {"−1.5 to 0 eV": 0.79, "−0.3 to 0 eV": 1.09, "0 to 0.3 eV": 0.9, "0 to 1.5 eV": 1.19}, "shares_at_the_fermi_level_percent": {"Y 4d": 80, "Pd 4d": 3, "the rest": 18}, "states_at_the_fermi_level_per_eV_per_atom_of_its_element": {"Y 4d": 0.98, "Pd 4d": 0.1}}, "structure": {"cell": {"a": 7.077, "b": 9.902, "c": 6.452}, "sites": [["Y", "4c", 0.0308, 0.25, 0.1393], ["Y", "8d", 0.1752, 0.0633, 0.6766], ["Pd", "4c", 0.3849, 0.25, 0.941]], "relaxed_in": "r²SCAN", "starting_structure": "a calculated one from the Materials Project"}, "ground_state": {"method": "r²SCAN", "program": "our DFT code", "energy_above_hull_meV_per_atom": 0, "magnetic_order": "ferromagnetic"}, "notes_on_the_results": {"notes": ["Within 1.5 eV of the Fermi level the density of states, per eV and atom and averaged over about 0.1 eV, is highest (1.61) at +1.20 eV. Within 1.5 eV of the Fermi level it is lowest (0.41) at −1.30 eV.", "The remaining notes are on the crystal's structure and ground state.", "DFT often gives a metal weak moments that the real one lacks, so this one's may not be real."]}, "run_times": {"this_property": ["Our DFT code, r²SCAN single point with density of states (16 atoms, 120 k-points, 700-point k-mesh for the density of states, spin-polarised): 2.8 min on 16 vCPUs (Intel Xeon)."]}}